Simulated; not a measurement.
{"title": "H₂O breaking the Ge–Si back bond of (*Ge)(*Si)(*SiH)Ge(OH), with a second H₂O as the proton's relay, on Si₀.₅Ge₀.₅(100)-(2×1), with one H on each dimer atom, at site 5", "sort": "cleavage of a back bond", "process": "chemical etching, by neutral molecules or atoms in a vacuum, with no ions, light or solvent", "equation": "(*Ge)(*Si)(*SiH)Ge(OH) + H₂O(g) + H₂O(g) → (*Ge)(*SiH)Ge(OH)₂ + *SiH + H₂O(g)", "notation": "A star marks an atom that is bound to the rest of the solid, a dot a dangling bond, and (g) one molecule or atom in the gas.", "surface": "Si₀.₅Ge₀.₅(100)-(2×1), with one H on each dimer atom. On the reacting Ge atom, OH took the place of H.", "molecules": ["H₂O, water"], "series": [{"series": "A molecule breaks one of a surface atom's bonds (the etchant: H₂O; the surface: Si₀.₅Ge₀.₅(100)-(2×1), with one H on each dimer atom; the site: 5; the bond: to *Si (a back bond); the atom's end groups: (OH); the atom's bonds to the solid: 3)", "what_changes": "the proton's relay", "here": "H₂O"}, {"series": "A molecule breaks one of a surface atom's bonds (the etchant: H₂O; the proton's relay: H₂O; the surface: Si₀.₅Ge₀.₅(100)-(2×1), with one H on each dimer atom; the site: 5; the atom's end groups: (OH); the atom's bonds to the solid: 3; the kind of bond: one to the solid)", "what_changes": "the bond", "here": "to *Si (a back bond)"}, {"series": "A molecule breaks one of a surface atom's bonds (the etchant: H₂O; the proton's relay: H₂O; the atom's end groups: (OH); the atom's bonds to the solid: 3; the kind of bond: one to the solid)", "what_changes": "the surface and its site, and where an atom has unlike bonds the one that breaks", "here": "Si₀.₅Ge₀.₅(100)-(2×1), with one H on each dimer atom; site 5; (*Ge)(*Si)(*SiH)Ge(OH); bond to *Si (a back bond)"}, {"series": "A molecule breaks one of a surface atom's bonds (the etchant: H₂O; the proton's relay: H₂O; the surface: Si₀.₅Ge₀.₅(100)-(2×1), with one H on each dimer atom; the site: 5; the atom's end groups at first: (OH); the kind of bond: one to the solid; the earlier steps' gas: H₂O)", "what_changes": "the number of earlier steps on that atom, and where an atom has unlike bonds the one that breaks", "here": "0, (*Ge)(*Si)(*SiH)Ge(OH), bond to *Si (a back bond)"}], "method": {"slab": "The slab was cut from the bulk crystal, with 7 atomic layers and an H-capped back. The lowest 2 layers and their H are held. For this record DFT relaxed all but the 32 held atoms of the slab's 81 (Ge₂₈Si₂₈H₂₄O), in a periodic cell of 11.07 by 11.07 Å at 90° (1.22 nm²) that is 27.5 Å high. The cell's sides and the held atoms' places were set beforehand, with our DFT code, another plane-wave PAW code.", "dft": "Plane-wave PAW DFT in VASP 6.6.1, with a cutoff of 500 eV, a 2×2 mesh of k-points shifted from Γ by 0.5 and 0.5 of a step, Gaussian smearing of 0.01 eV and a dipole correction. Each gas is one molecule in a box, at the same cutoff. The PAW datasets are VASP's Ge_GW, Ge_d, H_GW, O_GW_new and Si, whose projectors are applied in real space on slabs. Of an element's two, the one with the d shell as valence is for its atoms in the bonds that the search named, those that leave, those bound to N, O or F before the step, and a gas's. Structures were converged on r²SCAN+rVV10's own forces, to 0.03 eV/Å unless a doubt says otherwise, by our optimiser, in which a learned potential only chooses the next point. Each energy is then a single point from a fresh start, with its total moment held at a whole number. Where a closed shell on a slab had orbitals that polarise easily, or a narrow gap, a start with opposed moments was tried too, and a triplet if that won, if the gap was narrow or, in r²SCAN+rVV10, if one atom had filled and empty levels close together. A molecule with a small gap was tried at other total moments. Other methods began from r²SCAN+rVV10's moments, and on a slab kept an open shell's total. The lowest state is given, and that search can miss a lower one. The values in HSE06-D3(BJ), rev-vdW-DF2 and RPBE are such single points on r²SCAN+rVV10's structures, and not those methods' own minima or saddles. RPBE has no dispersion term, so can put a state that dispersion binds, as it does a large adsorbed molecule, far too high. The values on a finer k-mesh are single points on the same structures. Short launches in RPBE start each run, seed its spins, and print the charges of r²SCAN+rVV10's orbitals, which they then hold still. Their energies and forces, of which VASP can warn, aren't used. HSE06's exact exchange is on VASP's coarser grid (PRECFOCK = Fast), which by an estimate puts about 1% of such cases off by 0.02 to 0.05 eV, or over 10% of a small value.", "search": "Paths were searched with the potential PET-MAD (PET-MAD-S 1.6, learned from r²SCAN without spin), with D3(BJ) added. From 1 choice of reacting atoms it relaxed 171 poses with the bonds half made, tried to climb from 21 of them to saddles, and drove the bonds from 16 other starts, and found 22 paths, repeats included. 7 of the lowest paths were then tried in DFT. The record gives one that runs downhill from the gas if there is one, and otherwise the lowest, preferring those without side reactions. Each saddle has a negative curvature in DFT, and was followed down on both sides. A lower path, or another reaction altogether, may exist. Any barrier between the gas and the path's start wasn't searched for in DFT. Beside those counts, a second search from 37 new starts, with another learned potential, offered DFT two further paths. The path that is given came from it. The lowest product was also sought by a second search, from new starts. Adsorbed forms were then sought again, by 236 relaxations on PET-MAD, this time also keeping those in which a proton passes to a base. DFT relaxed none of the new forms.", "clusters": "A value “on a cluster” is the slab's in HSE06-D3(BJ), plus the named method's less HSE06-D3(BJ)'s on H20Ge3O3Si6, which is cut from each structure around the reacting atoms, with H on its 12 cut bonds. A gas is its own cluster. Those runs are PySCF's, all-electron and scalar-relativistic (X2C), with density fitting and no counterpoise correction. The functionals are in x2c-TZVPPall with added diffuse functions, and the VV10 and rVV10 terms are evaluated on densities that were converged without them. Whatever the cluster leaves out, such as most of a molecule's binding by dispersion, stays the hybrid's. As a test of the cut, the change from r²SCAN+rVV10 to HSE06-D3(BJ) in the barrier differs by 0.01 eV between cluster and slab, or 0% of that value. In six steps of deposition, ωB97M-V's values on a cluster lay a mean 0.07 eV (6%) from its values on the whole slab in our DFT code, mostly binding more, and 0.19 eV (25%) for one adsorption.", "zero_point_terms": "They are harmonic, from the vibrations of 17 atoms at and around the reacting bonds, with all the others held. DFT's are from central differences of 0.03 Å, which soften the turning of an X–H, so that a free H₂'s or HF's reads up to about 200i cm⁻¹. "}, "known_errors": ["Where 17 saddles from the same search were set against experiments, mostly for small molecules on silicon and metals, r²SCAN+rVV10's energy from the gas was off by 0.38 eV on average (70% of their mean size), and too low in 16. Against seven measured activation energies of eliminations from silanes, halodisilanes and germanes in the gas, r²SCAN+rVV10 with zero-point terms was off by 0.18 eV on average (8%), and missed our mark on the changes between like reactions (0.28 eV off, or about 100% of their mean size). On those molecules ωB97M-V (7%) and CCSD(T) (5%) met our marks. The highest step of one atom's removal didn't predict the measured activation energies of eight whole etches of Si and SiO₂, and missed our mark. Three of those, all by halogens or their atoms, had a stage for which no path to a stable product was found, and the other five were off by 0.8 eV on average (about 80%). These checks, and any counts of repeated searches, are from calculations in our DFT code, another code. The quickest 26 of 28 steps that were searched afresh in both codes had the same sort of outcome, though in one a search found only a part of the path. Their r²SCAN+rVV10 barriers and other energies differed by a mean 0.018 eV (under 2%), and by at most 0.05 eV but for two reaction energies (0.13 and 0.28 eV), whose searches probably found different products. The other 2 weren't compared.", "In a random 44 steps with a whole barrier, a harder search from another seed moved that by a mean 0.04 eV (3%), and lowered no highest saddle by over 0.05 eV, but in two it found only a barrier 0.3 or 0.5 eV (5 or 48%) higher. Of eight with a partial or stray path, it lowered one by 1.05 eV (75% of those barriers' mean). Of 11 with no barrier, it gave a saddle in one. ", "Energies are electronic ones, extrapolated to no smearing, with no zero-point, thermal or entropy terms and no spin–orbit coupling. They hold for this slab and coverage, and the slab's size wasn't varied for this case.", "A lower adsorbed form may still lie nearby. "], "doubts": ["The alloy is one random arrangement, with each layer half Ge and every dimer Si–Ge, whereas Ge gathers at a real face."], "reacting_bonds": {"mechanism_searched": "The reacting Ge atom gains OH, and the Si atom from which it parts gains H. The proton goes by way of a second H₂O, which takes it and gives up one of its own.", "site_and_mechanism": "by a relay", "bonds_to_form": ["Ge54–O82", "O85–H83", "Si43–H86"], "bonds_to_break": ["O82–H83", "O85–H86", "Ge54–Si43"]}, "outcome": "One saddle was found on the path.", "values": [{"quantity": "barrier", "definition": "The energy of the saddle less that of the adsorbed complex. The path itself starts 0.17 eV above the latter, and no barrier between those two was calculated.", "eV": {"r²SCAN+rVV10": 2.03, "HSE06-D3(BJ)": 2.18, "rev-vdW-DF2": 1.9, "RPBE": 2.06, "ωB97M-V on a cluster": 2.33, "r²SCAN+rVV10 on a finer k-mesh": 2.03}, "agreement": "The slab's 3 methods with dispersion span 0.28 eV, or 14% of r²SCAN+rVV10's value.", "zero_point_term_to_add_eV": {"r²SCAN+rVV10": -0.17}}, {"quantity": "saddle's energy from the gas", "definition": "The energy of the saddle less that of the reactants apart. It's negative where the saddle lies below the gas's level.", "eV": {"r²SCAN+rVV10": 1.0, "HSE06-D3(BJ)": 1.27, "rev-vdW-DF2": 0.99, "RPBE": 1.95, "ωB97M-V on a cluster": 1.41, "r²SCAN+rVV10 on a finer k-mesh": 1.0}, "agreement": "The slab's 3 methods with dispersion agree on the sign, and span 0.28 eV, or 28% of r²SCAN+rVV10's value. RPBE, without dispersion, has the same sign as r²SCAN+rVV10.", "zero_point_term_to_add_eV": {"r²SCAN+rVV10": 0.03}}, {"quantity": "reverse barrier", "definition": "The energy of the saddle less that of the path's end.", "eV": {"r²SCAN+rVV10": 1.25, "HSE06-D3(BJ)": 1.3, "rev-vdW-DF2": 1.15, "RPBE": 1.24, "ωB97M-V on a cluster": 1.57, "r²SCAN+rVV10 on a finer k-mesh": 1.25}, "agreement": "The slab's 3 methods with dispersion span 0.15 eV, or 12% of r²SCAN+rVV10's value.", "zero_point_term_to_add_eV": {"r²SCAN+rVV10": -0.07}}, {"quantity": "adsorption energy", "definition": "The energy of the adsorbed complex less that of the reactants apart. It's negative where the gas binds, before it reacts. Only places near the reacting sites were searched.", "eV": {"r²SCAN+rVV10": -1.03, "HSE06-D3(BJ)": -0.91, "rev-vdW-DF2": -0.91, "RPBE": -0.1, "ωB97M-V on a cluster": -0.92, "r²SCAN+rVV10 on a finer k-mesh": -1.03}, "agreement": "The slab's 3 methods with dispersion agree on the sign, and span 0.12 eV, or 12% of r²SCAN+rVV10's value. RPBE, without dispersion, has the same sign as r²SCAN+rVV10.", "zero_point_term_to_add_eV": {"r²SCAN+rVV10": 0.19}}, {"quantity": "reaction energy", "definition": "The energy of the products apart less that of the reactants apart. It's negative where the step releases energy. The surface after was relaxed from this path's end, and may not be in its lowest form.", "eV": {"r²SCAN+rVV10": 0.25, "HSE06-D3(BJ)": 0.43, "rev-vdW-DF2": 0.29, "RPBE": 0.71, "ωB97M-V on a cluster": 0.3, "r²SCAN+rVV10 on a finer k-mesh": 0.26}, "agreement": "The slab's 3 methods with dispersion agree on the sign, and span 0.18 eV, or 72% of r²SCAN+rVV10's value. RPBE, without dispersion, has the same sign as r²SCAN+rVV10.", "zero_point_term_to_add_eV": {"r²SCAN+rVV10": 0.01}}, {"quantity": "reaction energy before anything leaves", "definition": "The energy of the path's end less that of the reactants apart.", "eV": {"r²SCAN+rVV10": -0.25, "HSE06-D3(BJ)": -0.02, "rev-vdW-DF2": -0.15, "RPBE": 0.72, "ωB97M-V on a cluster": -0.16, "r²SCAN+rVV10 on a finer k-mesh": -0.25}, "agreement": "The slab's 3 methods with dispersion agree on the sign, and span 0.23 eV, or 92% of r²SCAN+rVV10's value. RPBE, without dispersion, has the opposite sign to r²SCAN+rVV10.", "zero_point_term_to_add_eV": {"r²SCAN+rVV10": 0.09}}, {"quantity": "desorption energy of what leaves", "definition": "The energy of the products apart less that of the path's end. It includes the surface's relaxation afterwards, and no barrier to it was searched for.", "eV": {"r²SCAN+rVV10": 0.5, "HSE06-D3(BJ)": 0.45, "rev-vdW-DF2": 0.45, "RPBE": -0.01, "ωB97M-V on a cluster": 0.47, "r²SCAN+rVV10 on a finer k-mesh": 0.5}, "agreement": "The slab's 3 methods with dispersion agree on the sign, and span 0.05 eV, or 10% of r²SCAN+rVV10's value.", "zero_point_term_to_add_eV": {"r²SCAN+rVV10": -0.09}}], "rate_constants": {"about": "log₁₀ of rates in s⁻¹ over one saddle at one site, by harmonic transition-state theory. Each takes its method's energies, and r²SCAN+rVV10's quantum vibrations of the atoms that the zero-point terms cover, with those under 50 cm⁻¹ raised to that. The spread is that of the methods with dispersion. It isn't the whole error, since tunnelling, other paths, anharmonic motion and the other atoms' entropy are left out. None is given where a barrier is too low for the theory, or from a molecule that the method binds by under 3kT. They haven't been checked against measurements, and aren't rates of growth or etching.", "tables": [{"of": "From the adsorbed complex over the saddle. The molecule can desorb instead, so this doesn't rank gases by how readily they react.", "rates": [{"celsius": 25, "log10_per_second": {"r²SCAN+rVV10": -19.8, "HSE06-D3(BJ)": -22.4, "rev-vdW-DF2": -17.7, "RPBE": null, "ωB97M-V on a cluster": -24.9}, "spread_in_decades": 7.2}, {"celsius": 250, "log10_per_second": {"r²SCAN+rVV10": -6.5, "HSE06-D3(BJ)": -8.0, "rev-vdW-DF2": -5.3, "RPBE": null, "ωB97M-V on a cluster": -9.4}, "spread_in_decades": 4.1}, {"celsius": 600, "log10_per_second": {"r²SCAN+rVV10": 0.6, "HSE06-D3(BJ)": -0.3, "rev-vdW-DF2": 1.3, "RPBE": null, "ωB97M-V on a cluster": -1.2}, "spread_in_decades": 2.5}]}, {"of": "Backwards from the path's end over the saddle. The molecule can desorb instead, so this doesn't rank gases by how readily they react.", "rates": [{"celsius": 25, "log10_per_second": {"r²SCAN+rVV10": -8.2, "HSE06-D3(BJ)": -8.9, "rev-vdW-DF2": -6.4, "RPBE": null, "ωB97M-V on a cluster": -13.6}, "spread_in_decades": 7.2}, {"celsius": 250, "log10_per_second": {"r²SCAN+rVV10": 0.2, "HSE06-D3(BJ)": -0.2, "rev-vdW-DF2": 1.3, "RPBE": null, "ωB97M-V on a cluster": -2.9}, "spread_in_decades": 4.2}, {"celsius": 600, "log10_per_second": {"r²SCAN+rVV10": 4.7, "HSE06-D3(BJ)": 4.4, "rev-vdW-DF2": 5.3, "RPBE": null, "ωB97M-V on a cluster": 2.8}, "spread_in_decades": 2.5}]}]}, "notes": ["A separate search over sites and conformers found no product of this equation alone that lies more than 0.05 eV below this path's."], "states": {"about": "All of these are r²SCAN+rVV10's, unless a key names another method. An atom's number is its place in the cell, and a bonded neighbour is any atom within about 1.3 times the sum of the covalent radii, which at a saddle can be a mere contact. Energies count from the surface before the step, with any arriving gas far away. An imaginary wavenumber is from DFT's curvature along a direction that the optimiser's model gave, so its size is roughly a lower limit. Stiff vibrations are the harmonic ones above 1300 cm⁻¹, of the atoms around the reacting bonds alone. A slab's gap and edges are those of the whole thin slab at its k-points, surface states and underside included, so they aren't the material's own. Those points omit Γ, so they can overstate even the slab's gap, and serve only to compare states. Where a molecule has no bound empty level, its LUMO is a state of its box. The dipole is the whole cell's, and is positive where its positive end is on top. Bader's charges are left out where their basins were doubtful, and on a slab with covalent bonds between like atoms, where their signs can mislead. Hirshfeld's are on another scale, and are usually several times smaller. ", "in_order": [{"state": "the surface before the step", "is": "a minimum", "lengths_Å": {"Ge54–Si43": 2.4}, "stiff_vibrations_per_cm": [2152, 2174, 3798], "bonded_neighbours_Å": {"Si43": "Si51 2.34, Si35 2.36, Si34 2.38, Ge54 2.40", "Ge54": "O80 1.81, Si43 2.40, Si55 2.48, Ge46 2.45"}, "hirshfeld_charges_e": {"Si43": 0.0, "Ge54": 0.17}, "gap_eV": {"r²SCAN+rVV10": 1.65, "HSE06-D3(BJ)": 2.04}, "band_edges_from_the_vacuum_eV": {"r²SCAN+rVV10": {"highest_filled": -5.05, "lowest_empty": -3.4}, "HSE06-D3(BJ)": {"highest_filled": -5.27, "lowest_empty": -3.23}}, "dipole_e_Å": 0.0}, {"state": "the first arriving gas", "is": "a molecule of H₂O", "lengths_Å": {"O82–H83": 0.96}, "stiff_vibrations_per_cm": [1629, 3778, 3882], "bonded_neighbours_Å": {"O82": "H83 0.96, H84 0.96", "H83": "O82 0.96"}, "hirshfeld_charges_e": {"O82": -0.31, "H83": 0.15}, "homo_lumo_gap_eV": {"r²SCAN+rVV10": 7.19, "HSE06-D3(BJ)": 7.95}}, {"state": "the second arriving gas", "is": "a molecule of H₂O", "lengths_Å": {"O85–H86": 0.96}, "stiff_vibrations_per_cm": [1629, 3778, 3882], "bonded_neighbours_Å": {"O85": "H86 0.96, H87 0.96", "H86": "O85 0.96"}, "hirshfeld_charges_e": {"O85": -0.31, "H86": 0.15}, "homo_lumo_gap_eV": {"r²SCAN+rVV10": 7.19, "HSE06-D3(BJ)": 7.95}}, {"state": "the adsorbed complex", "is": "a minimum off the path, the lowest that was found with the gas whole, which may lie at another site", "energy_eV": -1.03, "lengths_Å": {"O85–H83": 2.02, "O82–H83": 0.97, "O85–H86": 0.96, "H87–O80": 1.76, "O82–H81": 1.88}, "bonded_neighbours_Å": {"O80": "H81 0.98, Ge54 1.82", "H81": "O80 0.98", "O82": "H84 0.96, H83 0.97", "H83": "O82 0.97", "O85": "H86 0.96, H87 0.99", "H86": "O85 0.96", "H87": "O85 0.99"}, "hirshfeld_charges_e": {"O80": -0.29, "H81": 0.11, "O82": -0.25, "H83": 0.12, "O85": -0.26, "H86": 0.15, "H87": 0.1}, "gap_eV": {"r²SCAN+rVV10": 1.65, "HSE06-D3(BJ)": 2.04}, "dipole_e_Å": 0.13}, {"state": "the path's start", "is": "a minimum", "energy_eV": -0.86, "lengths_Å": {"Ge54–O82": 3.42, "O85–H83": 3.82, "Si43–H86": 4.12, "O82–H83": 0.96, "O85–H86": 0.96, "Ge54–Si43": 2.4}}, {"state": "the saddle", "is": "a saddle", "energy_eV": 1.0, "lengths_Å": {"Ge54–O82": 1.87, "O85–H83": 1.05, "Si43–H86": 1.8, "O82–H83": 1.42, "O85–H86": 1.23, "Ge54–Si43": 3.3}, "angles_deg": {"H83–O82–Ge54": 114, "Si43–Ge54–O82": 82, "O82–H83–O85": 157, "H86–O85–H83": 92, "O85–H86–Si43": 156, "Ge54–Si43–H86": 61}, "imaginary_wavenumber_per_cm": 1017, "stiff_vibrations_per_cm": [1410, 1566, 2130, 2158, 2362, 3594, 3715, 3774], "bonded_neighbours_Å": {"Si43": "H86 1.80, Si51 2.34, Si35 2.36, Si34 2.37", "Ge54": "O80 1.85, O82 1.87, Si55 2.42, Ge46 2.50", "O82": "H84 0.97, Ge54 1.87", "H83": "O85 1.05", "O85": "H87 0.97, H83 1.05, H86 1.23", "H86": "O85 1.23, Si43 1.80"}, "hirshfeld_charges_e": {"Si43": -0.06, "Ge54": 0.28, "O82": -0.25, "H83": 0.11, "O85": -0.16, "H86": 0.04}, "gap_eV": {"r²SCAN+rVV10": 1.51, "HSE06-D3(BJ)": 1.91}, "dipole_e_Å": 0.19}, {"state": "the path's end", "is": "a minimum", "energy_eV": -0.25, "lengths_Å": {"Ge54–O82": 1.81, "O85–H83": 0.98, "Si43–H86": 1.49, "O82–H83": 1.75, "O85–H86": 2.94, "Ge54–Si43": 3.6}, "stiff_vibrations_per_cm": [1658, 2147, 2179, 2203, 3436, 3750, 3784, 3796], "bonded_neighbours_Å": {"Si43": "H86 1.49, Si51 2.34, Si35 2.35, Si34 2.35", "Ge54": "O82 1.81, O80 1.81, Si55 2.44, Ge46 2.52", "O82": "H84 0.97, Ge54 1.81", "H83": "O85 0.98", "O85": "H87 0.96, H83 0.98", "H86": "Si43 1.49"}, "hirshfeld_charges_e": {"Si43": 0.06, "Ge54": 0.32, "O82": -0.27, "H83": 0.1, "O85": -0.28, "H86": -0.09}, "gap_eV": {"r²SCAN+rVV10": 1.74, "HSE06-D3(BJ)": 2.14}, "dipole_e_Å": 0.02}, {"state": "the surface after the step", "is": "a minimum", "lengths_Å": {"Ge54–O82": 1.79, "Si43–H86": 1.48, "Ge54–Si43": 3.59}, "stiff_vibrations_per_cm": [2144, 2186, 2197, 3760, 3786], "bonded_neighbours_Å": {"Si43": "H86 1.48, Si51 2.34, Si35 2.35, Si34 2.35", "Ge54": "O82 1.79, O80 1.81, Si55 2.45, Ge46 2.52", "O82": "H84 0.97, Ge54 1.79", "H86": "Si43 1.48"}, "hirshfeld_charges_e": {"Si43": 0.06, "Ge54": 0.32, "O82": -0.31, "H86": -0.09}, "gap_eV": {"r²SCAN+rVV10": 1.74, "HSE06-D3(BJ)": 2.15}, "band_edges_from_the_vacuum_eV": {"r²SCAN+rVV10": {"highest_filled": -5.16, "lowest_empty": -3.42}, "HSE06-D3(BJ)": {"highest_filled": -5.4, "lowest_empty": -3.25}}, "dipole_e_Å": -0.06}, {"state": "the leaving gas", "is": "a molecule of H₂O", "lengths_Å": {"O85–H83": 0.96}, "stiff_vibrations_per_cm": [1636, 3782, 3886], "bonded_neighbours_Å": {"H83": "O85 0.96", "O85": "H83 0.96, H87 0.96"}, "hirshfeld_charges_e": {"H83": 0.15, "O85": -0.31}, "homo_lumo_gap_eV": {"r²SCAN+rVV10": 7.2, "HSE06-D3(BJ)": 7.95}}]}, "structures": {"about": "Positions in Å of the reacting groups and the atoms that hold them, with the vacuum along +z. The minima and saddles are r²SCAN+rVV10's. The slab is periodic in its plane, so two bonded atoms may be printed a cell apart.", "the path's start": "Si34 5.54 8.31 12.67; Si35 2.77 11.05 12.39; Si43 4.11 9.79 13.88; Ge46 1.27 6.95 13.90; Si51 4.99 11.55 15.16; Ge54 2.22 8.88 15.05; Si55 0.47 10.62 15.09; O80 2.71 8.41 16.78; O82 2.70 11.04 17.66; H83 3.55 11.28 18.02; H84 2.73 10.07 17.59; O85 5.47 8.36 16.47; H86 5.95 7.63 16.87; H87 4.54 8.23 16.72", "the saddle": "Si34 5.56 8.36 12.60; Si35 2.75 10.96 12.44; Si43 4.09 9.68 13.90; Ge46 1.25 6.98 14.07; Si51 5.00 11.49 15.08; Ge54 1.48 8.83 15.74; Si55 0.26 10.82 15.10; O80 0.26 8.20 16.98; O82 2.73 8.97 17.12; H83 3.96 8.32 16.85; H84 2.21 8.69 17.89; O85 4.80 8.04 16.28; H86 4.30 8.50 15.25; H87 4.88 7.07 16.23", "the path's end": "Si34 5.60 8.31 12.59; Si35 2.76 11.03 12.37; Si43 4.19 9.79 13.75; Ge46 1.24 6.98 14.08; Si51 4.98 11.50 15.14; Ge54 1.45 8.76 15.85; Si55 0.27 10.77 15.12; O80 0.47 8.20 17.27; O82 2.95 8.94 16.85; H83 4.62 8.52 16.53; H84 2.66 8.82 17.76; O85 5.55 8.33 16.29; H86 3.29 8.85 14.48; H87 5.77 7.52 16.75"}, "run_times": ["relaxations with the learned potential PET-MAD and D3(BJ) (81 atoms): 46 s on 8 vCPUs (AMD EPYC).", "search for the step's paths with the learned potential PET-MAD and D3(BJ) (87 atoms): 3,283 s on 16 vCPUs (AMD EPYC).", "starts for a second search with the learned potential PET-MAD and D3(BJ) (87 atoms): 329 s on 8 vCPUs (AMD EPYC).", "searches for saddles and their ends with a learned potential, and not DFT (87 atoms): 109 s on one shared H100.", "single points on a second search's paths with the learned potential PET-MAD and D3(BJ) (87 atoms): 78 s on 4 vCPUs (Intel Xeon).", "search for the lowest product with the learned potential PET-MAD and D3(BJ), 2 runs (84 to 87 atoms): 316 to 321 s each on 16 vCPUs (AMD EPYC).", "first guesses at the step's saddles with the learned potential PET-MAD and D3(BJ) (84 atoms): 222 s on 16 vCPUs (AMD EPYC).", "relaxations with a learned potential, and not DFT (84 atoms): 41 s on one shared H100.", "checks of the proposed structures with the learned potential PET-MAD and D3(BJ) (84 atoms): 22 s on 8 vCPUs (AMD EPYC).", "search for adsorbed complexes with the learned potential PET-MAD and D3(BJ), 2 runs (87 atoms): 499 to 614 s each on 16 vCPUs (AMD EPYC, Intel Xeon).", "single points of a molecule or a capped cluster in HSE06-D3(BJ), ωB97M-V, r²SCAN+rVV10, in a triple-zeta basis, in PySCF, 5 runs (26 to 32 atoms): 254 to 495 s each on 16 vCPUs (AMD EPYC, Intel Xeon).", "single points of a molecule or a capped cluster in HSE06-D3(BJ), ωB97M-V, r²SCAN+rVV10, in a triple-zeta basis, in PySCF, 2 runs (3 atoms): 11 to 12 s each on 8 vCPUs (AMD EPYC)."]}